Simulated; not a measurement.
{"formula": "CdSn4(PO4)6", "space_group": "R-3", "property": "relaxed structure and formation energy", "method": {"name": "r²SCAN", "program": "dft", "known_error": "On oxides and halides in our tests, it missed measured formation enthalpies by 0.07 eV per atom and volumes by 1% on average. Its competing phases and elements may have used any of our builds. Put on one zero, their energies agreed within 0.13 meV per atom in nine of ten, but about one magnetic run in fifty ended in another state."}, "notes": ["A learned potential took the relaxation's first steps, and DFT finished it. No distortion of lower symmetry was looked for, except any that an order of spins or orbitals brings, so the crystal may be unstable against one.", "The values with spin–orbit coupling rest on a further run, with no atom moved. All the others leave it out.", "The hull is built from a list of measured and predicted phases of these elements, in the same method. Most of those were relaxed by a learned potential and then loosely by DFT, which in a few left the potential's cell as it was.", "A label such as Sn1 counts that element's sites, in the structure's order.", "Our list of phases has no other structure of this formula, so none was compared.", "The gap in r²SCAN is typically 20 to 30% too narrow, by our tests."], "values": {"formation_energy_eV_per_atom": -2.183, "energy_above_hull_meV_per_atom": 0, "cohesive_energy_eV_per_atom": 5.11, "band_gap_eV": 3.94, "gap_is_direct": true, "least_direct_gap_eV": 3.94, "density_g_per_cm3": 4.15, "volume_Å3_per_atom": 13.23, "magnetic_order": "none", "formation_energy_with_spin_orbit_eV_per_atom": -2.18, "band_gap_with_spin_orbit_eV": 3.94, "least_direct_gap_with_spin_orbit_eV": 3.94, "dimensions_of_bonding": 3, "is_polar": false, "nearest_neighbours_Å": {"P–O": 1.52, "Sn–O": 2.0, "Cd–O": 2.42}, "neighbours": {"Cd": "6 O at 2.42 Å", "Sn1 and Sn2": "6 O at 2.00 to 2.08 Å [SnO₆ octahedron, angles 79 to 96°]", "P": "4 O (1 at 1.52, 2 at 1.53 and 1 at 1.56 Å)", "O1, O3 and O4": "1 P at 1.52 to 1.53 Å and 1 Sn at 2.00 to 2.03 Å (P–O–Sn 139 to 149°)", "O2": "1 P at 1.56 Å, 1 Sn at 2.08 Å (P–O–Sn 132°) and 1 Cd at 2.42 Å"}, "shortest_distances_of_other_pairs_Å": {"Cd–Sn": 3.29}, "lowest_mixture_of_other_formulas": [{"formula": "SnP2O7", "space_group": "P-1", "share_of_atoms": 0.714, "formation_energy_eV_per_atom": -2.238, "structure_is_from": "the Materials Project"}, {"formula": "Cd2P2O7", "space_group": "P-1", "share_of_atoms": 0.157, "formation_energy_eV_per_atom": -2.128, "structure_is_from": "the Materials Project"}, {"formula": "SnO2", "space_group": "P4_2/mnm", "share_of_atoms": 0.129, "formation_energy_eV_per_atom": -1.869, "structure_is_from": "the Materials Project"}], "energy_above_that_mixture_meV_per_atom": -10}, "structure": {"cell": {"a": 8.454, "c": 22.446}, "sites": [["Cd", "3a", 0, 0, 0], ["Sn", "6c", 0, 0, 0.1467], ["Sn", "6c", 0, 0, 0.3538], ["P", "18f", 0.0049, 0.2908, 0.748], ["O", "18f", 0.0035, 0.2053, 0.808], ["O", "18f", 0.026, 0.1918, 0.0838], ["O", "18f", 0.081, 0.2249, 0.6981], ["O", "18f", 0.0796, 0.225, 0.4037]], "relaxed_in": "r²SCAN", "before_relaxation": {"source": "a guess, made by putting other elements into another crystal's structure, and relaxing or resizing it with learned potentials", "space_group": "R-3", "cell": {"a": 8.445, "c": 22.502}, "sites": [["Cd", "3a", 0, 0, 0], ["Sn", "6c", 0, 0, 0.1466], ["Sn", "6c", 0, 0, 0.3539], ["P", "18f", 0.0047, 0.291, 0.7477], ["O", "18f", 0.0062, 0.2054, 0.8072], ["O", "18f", 0.0279, 0.1927, 0.0837], ["O", "18f", 0.0805, 0.227, 0.6971], ["O", "18f", 0.0808, 0.2249, 0.4044]]}}, "notes_on_the_results": {"notes": ["Through its 6 O, Cd shares faces with 2 Sn, and corners with 6 P. Through its 6 O, Sn1 shares a face with 1 Cd, and corners with 6 P. Through its 6 O, Sn2 shares corners with 6 P. Through its 4 O, P shares corners with 1 Cd and 4 Sn.", "The formation energy is relative to hcp Cd, grey Sn, black P (measured enthalpies usually start from red P or else from white P, which lies higher) and O₂ molecules.", "The relaxed crystal is itself among the listed phases, one built by analogy with a form of CaSn₄P₆O₂₄.", "No moments survive from a start with parallel spins.", "The band gap is direct, at Γ."]}, "run_times": {"relaxation_and_ground_state": ["The learned potential PET-MAD, first guess at the structure, which DFT may not use (35 atoms): 14 s on 4 vCPUs (AMD EPYC).", "r²SCAN single point, 2 runs (35 atoms): 8 s (98 k-points) and 12 s (25 k-points, spin-polarised) on 16 vCPUs.", "r²SCAN single point (35 atoms, 16 k-points): 17 s on 4 vCPUs (Intel Xeon).", "r²SCAN relaxation (35 atoms, 25 k-points, 5 steps): 11 s on 16 vCPUs (Intel Xeon).", "r²SCAN single point with band energies (35 atoms, 25 k-points, bands at 43 k-points): 31 s on 16 vCPUs (Intel Xeon).", "r²SCAN single point with band energies (35 atoms, 25 k-points, bands at 3 k-points): 23 s on 4 vCPUs (Intel Xeon).", "r²SCAN+SOC single point with band energies (35 atoms, 16 k-points, bands at 8 k-points): 22 s on 16 vCPUs (Intel Xeon).", "Together these used 26 vCPU-minutes."]}}